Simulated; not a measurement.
{"formula": "SrCaMgSbAs", "space_group": "Cmc2_1", "property": "point defect", "of": {"defect": "Ca vacancy"}, "method": {"name": "HSE06 supercell at one k-point, with the atoms held where r²SCAN+rVV10 left them after a search in PBEsol, and corrected for its size", "program": "VASP 6.6.1, with our DFT code for the band gap and the permittivities, and pydefect 0.10.1 for the correction"}, "notes": ["Charges from +4 to −2 were calculated, in a supercell of 50 atoms whose images lie 11.7 Å apart. There, at one mean-value k-point, away from Γ, VASP relaxed 31 defect structures with PBEsol, and then, with r²SCAN+rVV10, the best at each charge that the defect held. A relaxation stops, often at its first step in the second functional, once it is predicted to gain under 4 meV more in the first or 8 meV in the second, and that gain is counted. One that runs out of steps may have up to 50 meV left. The size correction (after Kumagai and Oba) uses a static permittivity of 13.5 to 15.1 by axis.", "A shallow level's depth isn't the hybrid's own, since the model takes its mass and permittivity from the study in r²SCAN.", "The remaining notes are on the crystal's structure and ground state.", "The gap in r²SCAN+rVV10 is typically 20 to 30% too narrow, by our tests.", "With spin–orbit coupling a gap in r²SCAN+rVV10 is usually too narrow, so it needn't be nearer the real one than the gap without."], "caution": "Some of these results are doubtful; see the notes after them.", "structure": {"cell": {"a": 4.494, "b": 17.094, "c": 7.605}, "sites": [["Sr", "4a", 0, 0.2106, 0], ["Ca", "4a", 0, 0.0344, 0.3557], ["Mg", "4a", 0, 0.4036, 0.1879], ["Sb", "4a", 0, 0.4348, 0.5639], ["As", "4a", 0, 0.1676, 0.5975]], "relaxed_in": "r²SCAN+rVV10", "starting_structure": "a calculated one from the Open Quantum Materials Database"}, "values": {"host_band_gap_eV": 1.56, "stable_charges": [2, -1, -2], "transition_levels": [{"charges": "+2/-1", "above_valence_band_eV": 0.19, "below_conduction_band_eV": 1.37}, {"charges": "-1/-2", "above_valence_band_eV": 0.21, "below_conduction_band_eV": 1.35, "kind": "shallow acceptor"}]}, "ground_state": {"method": "r²SCAN+rVV10", "program": "our DFT code", "energy_above_hull_meV_per_atom": 0, "magnetic_order": "none"}, "notes_on_the_results": {"notes": ["VASP then ran HSE06 on seven of the defect's structures and on the perfect cell, with the atoms held. Those are the states that were stable in r²SCAN or might become so, and the hybrid hasn't tested any other charge. The valence-band top is the perfect cell's highest level, moved by r²SCAN's step from its k-point to the true top, and the gap of 1.6 eV is HSE06's by our DFT code. These values leave out spin–orbit coupling, which narrows the ground state's gap by 0.14 eV.", "As the Fermi level rises through the gap, the defect's charge goes from +2 to −1, then −2. (+2/−1) lies 0.19 eV above the valence-band top and 1.37 eV below the conduction-band bottom. It takes more than one electron at once (negative U), and there the charge +1 lies 0.47 eV higher and 0 lies 0.14 eV higher by a hydrogen-like estimate. (−1/−2) is shallow: no deeper state of its hole was found, and a hydrogen-like model with a calculated band mass of 0.78 free-electron masses binds it by roughly 0.21 eV.", "Counting from the valence-band top, the study from r²SCAN+rVV10's energies, in the same gap, has (+2/−1) at 0.13 eV; (−1/−2) shallow, about 0.21 eV from the valence-band top by a hydrogen-like model.", "At a charge of −2, its nearest As (at first 2.93 Å away) moves about 0.15 Å outwards, its 4 nearest Sb (at first 3.20 to 3.23 Å away) move about 0.05 Å outwards, and its 4 nearest Mg (at first 3.42 to 3.54 Å away) move about 0.2 Å inwards. At a charge of +2, one Sb atom nearby moves 2.7 Å, into the empty site, and then has 1 As at 2.74 Å, 2 Mg at 3.11 to 3.33 Å and 2 Sb at 3.21 to 3.26 Å.", "In HSE06 some of the charge is in a band at a charge of −1, so that state is left out.", "At a charge of 0 or above, the vacancy's holes can bond the anions around it in many ways. So further starting structures brought those anions together, or moved one towards the empty site. The most promising new structures, if any, were also relaxed in r²SCAN+rVV10, and count where it finds them clearly lower. A still lower one isn't ruled out. That near the valence-band top, and at so high a charge, (+2/−1) may not lie in the gap at all, given the error of the correction for the cell's size.", "These further numbers aren't settled. A state at a charge of −1 isn't counted, since some of the charge is in a band. If it is counted, then by HSE06's own states, at +4, +3, +2, +1, 0, −1 and −2, (+2/−1) lies 0.13 eV above the valence-band top, and (−1/−2) lies 0.39 eV above the valence-band top. The energy of so spread a hole depends on the cell. At its one k-point, the perfect crystal's highest filled level lies 0.11 eV below the valence-band top, and the hole gains up to 0.09 eV by exchange with itself.", "At a charge of +2 it has in effect become Sb on Ca's site beside a vacancy of Sb. No barrier to that change was calculated, so a plain vacancy may persist, with other levels. Only the nearest neighbours are listed, so longer bonds may be left out."], "on_the_method": {"known_error": "This sort of defect wasn't checked systematically, but donors' levels deeper than 0.1 eV were 0.3 eV from measured ones on average, and anion vacancies' 0.5 eV."}}, "run_times": {"this_property": ["Our DFT code, r²SCAN single point, 2 runs (10 atoms): 16 s (45 k-points) and 40 s (160 k-points) on 4 vCPUs (Intel Xeon).", "Our DFT code, r²SCAN single point with band energies, 2 runs (10 atoms, 45 k-points): 20 s (bands at 8 k-points) and 54 s (bands at 62 k-points) on 4 vCPUs (Intel Xeon).", "Our DFT code, HSE06 single point with band energies (10 atoms, 48 k-points, bands at 1 k-point): 2.4 min on 16 vCPUs (Intel Xeon).", "Our DFT code, r²SCAN single point with band energies (10 atoms, 80 k-points, bands at 4 k-points): 21 s on 4 vCPUs (Intel Xeon).", "Our DFT code, r²SCAN DFPT Γ-point phonons, permittivity and Born charges with their ground state (10 atoms, 80 k-points, further k-points of its own for the field's response): 56 s on 16 vCPUs (AMD EPYC).", "pydefect, finite-size charge corrections, 36 runs: 1 to 4 s each on 4 vCPUs, summing to 84 s.", "Its runs, timed or not, include those on the perfect crystal, and the semilocal search for the defect's structures."]}}